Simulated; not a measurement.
{"formula": "KReO4", "space_group": "I4_1/a", "property": "spin–orbit splittings at the band edges", "method": {"name": "r²SCAN with spin–orbit coupling", "program": "dft", "known_error": "In our tests on 11 semiconductors with no atom heavier than tellurium, r²SCAN's split-off energies were typically 5% under the measured ones (in Carrier and Wei, arXiv:cond-mat/0403409), while its gaps are usually too narrow, and its spin splittings have had only one test against measurement (Sakano et al., arXiv:1205.3005)."}, "notes": ["The bands, and so the gap, were made self-consistent with spin–orbit coupling, with no atom moved.", "The crystal has an inversion, which with time reversal keeps every level twofold, so no band's spins are split.", "The remaining notes are on the crystal's structure and ground state.", "The gap in r²SCAN is typically 20 to 30% too narrow, by our tests."], "structure": {"origin_choice": 2, "cell": {"a": 5.697, "c": 12.506}, "sites": [["K", "4a", 0, 0.25, 0.125], ["Re", "4b", 0, 0.25, 0.625], ["O", "16f", 0.1243, 0.0334, 0.7038]], "relaxed_in": "r²SCAN", "starting_structure": "a measured one from the Crystallography Open Database"}, "values": {"r²SCAN_gap_without_the_coupling_eV": 4.59, "r²SCAN_gap_with_the_coupling_eV": 4.55, "valence_top_at": "Γ", "conduction_bottom_at": "Γ", "valence_spin_splitting_meV": 0, "valence_spin_splitting_coefficient_α_eV_Å": 0, "conduction_spin_splitting_meV": 0, "conduction_spin_splitting_coefficient_α_eV_Å": 0}, "ground_state": {"method": "r²SCAN", "program": "dft", "energy_above_hull_meV_per_atom": 0, "magnetic_order": "none"}, "notes_on_the_results": {"notes": ["Without the coupling, neither edge is a threefold level that lies clear of the other bands, so no split-off energy is given.", "The remaining notes are on the crystal's structure and ground state.", "The crystal's relaxation began in space group I4_1 with 12 atoms in the primitive cell, and ended within 0.03 Å of the higher symmetry of space group I4_1/a.", "An estimate puts this formula's other structure higher. It rests on a stored DFT result in the DFT code's r²SCAN+rVV10, shifted by a fit to the scale of the DFT code's r²SCAN. Only the shift depends on a structure that a learned potential relaxed."]}, "run_times": {"this_property": ["r²SCAN+SOC single point with band energies (12 atoms, 4×4×4 k-mesh, with a search for the band edges over many further k-points): 12 s on 16 vCPUs (AMD EPYC)."]}}